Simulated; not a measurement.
{"property": "binding energies and charge levels of a defect pair", "host": "monoclinic ZrO₂", "formula": "ZrO2", "space_group": "P2_1/c", "defect": "Ca on a site of Zr next to Sr on a site of Zr", "symbol": "Ca_Zr–Sr_Zr", "method": "The defects' values and the gaps are calculated by DFT, and not measured. The main ones are the hybrid HSE06's, with PBE0's and r²SCAN's beside them where those were obtained. The program is the DFT code, a plane-wave PAW code, at 420 eV, with one mean-value k-point in each supercell. In every functional the cell is held at r²SCAN's lattice, and the host's sites and the distances between them are r²SCAN's. At each charge r²SCAN relaxed many starts in the small cell (sites, bonds made or broken, spins and random moves), and the best of those in the main cell. HSE06 then relaxed the best few at the charges that might be stable, with further starts where a carrier might settle on one atom. PBE0, whose gap is wider, relaxed HSE06's lowest states again. Charged cells have Kumagai and Oba's correction (Phys. Rev. B 89, 195205), by our own code, with the static permittivity. Band edges are the perfect crystal's in the same functional, a hybrid's from a coarse mesh plus r²SCAN's change to a fine one, and they aren't shifted to the measured gap. As a check of the size, r²SCAN's lowest structures were relaxed again in the large cell. There is no spin–orbit coupling, dispersion term or vibrational energy. Each run's spin is collinear and fixed. Open shells with no net spin were tried only on dangling bonds in a covalent crystal, or where some moments had turned over by themselves. Holes on separate anions were mostly tried only with parallel spins, so their net spin is undecided.", "known_error": "Against 60 measured levels of pairs, most of them in Si and none a deep one in an oxide, this method's HSE06 missed by 0.09 eV on average and by at most 0.42, so close levels or spins may be in the wrong order, and 14 of the 60 came out metastable or at or beyond a band's edge. Against 18 measured binding energies HSE06 missed by 0.21 eV on average and by at most 0.74, nearly always binding too strongly. Other functionals' values weren't checked against measurements. Levels in wide-gap oxides and nitrides are probably less sure, since they move with the share of exact exchange. The large cell moved about 95% of r²SCAN's levels and bindings by 0.09 eV or less, though it tends to move a layered host's further. Searching 61 defects again, with three times the random moves, found a lower state in HSE06 for 5 of them, by 0.2 to 0.5 eV, and at 7 of 183 stable charges.", "definitions": "The two parts are nearest neighbours of their kinds of site, and an interstitial lies beside its partner or on an atom beside it. A binding energy is the separate parts' energy less the pair's, so it's positive where they attract. At a fixed charge the parts share it in the cheapest way that their counted states allow, which may leave a hole (h⁺) or an electron (e⁻) to the crystal. At a given Fermi level each has its own stable charge, and electrons come and go at that level. A neutral defect is the lowest of its neutral state and its charged ones with their carriers given to the crystal, at the band's edge or self-trapped. Each charge has the lowest sites, shape and spin that were found for it, so a level may join states on unlike sites. Levels are thermodynamic. Stable charges, structures and unlabelled values are HSE06's. A level at or just beyond an edge is of a localised state, and may lie inside the real gap, above all where HSE06's is too narrow. Another functional's values are for the same charges, from its own valence band, and may lie outside its own gap. They're left out where no such state was obtained in it, or its lowest isn't counted. A state isn't counted if a carrier has over 30% of its weight spread on the far half of the atoms, so shallow, hydrogen-like levels are missing, and such a donor or acceptor shows as charged across the gap. Nor is one in which the host breaks down at an extreme charge, by joining its anions with more holes than the parts bring or by further atoms leaving their sites, though most that have a milder charge's shape do count, as do most pairs with v_O at +2. Such states weren't searched in full. A state's energy is its cell's less the perfect cell's, with its electrons exchanged at the valence band's top and no reservoir for its atoms. Its nearest atoms are in Å from its middle. An atom's moment is the spin in its share of the cell, which can be a neighbour's dangling bond's. A small v is a vacancy.", "notes_with_values_in_HSE06_unless_they_name_another_method": ["Some of these results are doubtful; see the notes after them."], "band_gap_eV": {"HSE06": 5.21, "PBE0": 5.97, "r2SCAN": 4.16}, "binding_energies": {"at_fixed_charge": [{"reaction": "Ca_Zr(0) + Sr_Zr(0) + h⁺ → Ca_Zr–Sr_Zr(+1)", "doubt": "Undecided, since in HSE06 it would move by -0.7 eV with the rearranged states that aren't counted.", "binding_eV": {"HSE06": 1.95}}, {"reaction": "Ca_Zr(0) + Sr_Zr(0) → Ca_Zr–Sr_Zr(0)", "binding_eV": {"HSE06": 1.27, "PBE0": 1.28, "r2SCAN": 1.28, "r2SCAN_in_the_large_cell": 1.25}}, {"reaction": "Ca_Zr(-2) + Sr_Zr(0) → Ca_Zr–Sr_Zr(-2)", "binding_eV": {"HSE06": 0.98, "PBE0": 0.99, "r2SCAN": 0.99, "r2SCAN_in_the_large_cell": 1.0}}, {"reaction": "Ca_Zr(-2) + Sr_Zr(-2) → Ca_Zr–Sr_Zr(-4)", "binding_eV": {"HSE06": -0.6, "PBE0": -0.61, "r2SCAN": -0.63, "r2SCAN_in_the_large_cell": -0.62}}], "by_fermi_level_in_HSE06": [{"fermi_level": "the host's own trapped hole's", "reaction": "Ca_Zr(0) + Sr_Zr(+2) + e⁻ → Ca_Zr–Sr_Zr(+1)", "doubt": "Undecided, since in HSE06 it would move by -2.2 eV with the rearranged states that aren't counted.", "binding_eV": {"HSE06": 1.6}}, {"fermi_level": "mid-gap", "reaction": "Ca_Zr(-2) + Sr_Zr(-2) → Ca_Zr–Sr_Zr(-4)", "binding_eV": {"HSE06": -0.6}}, {"fermi_level": "the conduction band's bottom", "reaction": "Ca_Zr(-2) + Sr_Zr(-2) → Ca_Zr–Sr_Zr(-4)", "binding_eV": {"HSE06": -0.6}}], "between_neutral_defects_in_HSE06": {"binding_eV": {"HSE06": 1.27}, "with_their_carriers_in_the_crystal": []}, "further_apart_in_r2SCAN": {"charge": -4, "about": "Some pairings beyond nearest neighbours, on the nearest pair's kinds of site, each relaxed once at its spin, with no search. A negative energy means that it's bound more strongly.", "pairings": [{"sites_apart_Å": 4.56, "energy_above_the_nearest_pair_eV": {"r2SCAN": -0.2}}]}}, "stable_charges_in_HSE06": [1, 0, -2, -4], "charge_transition_levels": [{"transition": "(+1/0)", "above_valence_band_eV": {"HSE06": 0.85, "r2SCAN": 0.16}, "below_conduction_band_in_HSE06_eV": 4.36}, {"transition": "(0/-2)", "above_valence_band_eV": {"HSE06": 1.4, "PBE0": 1.79, "r2SCAN": 0.63, "r2SCAN_in_the_large_cell": 0.63}, "below_conduction_band_in_HSE06_eV": 3.81}, {"transition": "(-2/-4)", "above_valence_band_eV": {"HSE06": 2.07, "PBE0": 2.46, "r2SCAN": 1.32, "r2SCAN_in_the_large_cell": 1.35}, "below_conduction_band_in_HSE06_eV": 3.13}], "levels_of_metastable_charges_between": [{"transition": "(0/-1)", "above_valence_band_eV": {"HSE06": 1.72, "r2SCAN": 0.85}, "below_conduction_band_in_HSE06_eV": 3.49}, {"transition": "(-1/-2)", "above_valence_band_eV": {"HSE06": 1.08, "r2SCAN": 0.42}, "below_conduction_band_in_HSE06_eV": 4.13}, {"transition": "(-2/-3)", "above_valence_band_eV": {"HSE06": 2.44, "r2SCAN": 1.52}, "below_conduction_band_in_HSE06_eV": 2.76}, {"transition": "(-3/-4)", "above_valence_band_eV": {"HSE06": 1.7, "r2SCAN": 1.13}, "below_conduction_band_in_HSE06_eV": 3.5}], "parts_alone": {"Ca_Zr": {"stable_charges_in_HSE06": [0, -2], "charge_transition_levels": [{"transition": "(0/-2)", "above_valence_band_eV": {"HSE06": 1.26, "PBE0": 1.64, "r2SCAN": 0.49, "r2SCAN_in_the_large_cell": 0.5}, "below_conduction_band_in_HSE06_eV": 3.95}], "levels_of_metastable_charges_between": [{"transition": "(0/-1)", "above_valence_band_eV": {"HSE06": 1.67, "PBE0": 2.05, "r2SCAN": 0.75, "r2SCAN_in_the_large_cell": 0.77}, "below_conduction_band_in_HSE06_eV": 3.54}, {"transition": "(-1/-2)", "above_valence_band_eV": {"HSE06": 0.85, "PBE0": 1.23, "r2SCAN": 0.23, "r2SCAN_in_the_large_cell": 0.24}, "below_conduction_band_in_HSE06_eV": 4.36}]}, "Sr_Zr": {"stable_charges_in_HSE06": [2, 0, -2], "charge_transition_levels": [{"transition": "(+2/0)", "above_valence_band_eV": {"HSE06": 0.35, "PBE0": 0.72}, "below_conduction_band_in_HSE06_eV": 4.86}, {"transition": "(0/-2)", "above_valence_band_eV": {"HSE06": 1.28, "PBE0": 1.67, "r2SCAN": 0.52, "r2SCAN_in_the_large_cell": 0.53}, "below_conduction_band_in_HSE06_eV": 3.93}], "levels_of_metastable_charges_between": [{"transition": "(+2/+1)", "above_valence_band_eV": {"HSE06": 0.53, "PBE0": 0.91}, "below_conduction_band_in_HSE06_eV": 4.68}, {"transition": "(+1/0)", "above_valence_band_eV": {"HSE06": 0.17, "PBE0": 0.54, "r2SCAN": -0.39, "r2SCAN_in_the_large_cell": -0.35}, "below_conduction_band_in_HSE06_eV": 5.03}, {"transition": "(0/-1)", "above_valence_band_eV": {"HSE06": 1.52, "PBE0": 1.9, "r2SCAN": 0.61, "r2SCAN_in_the_large_cell": 0.63}, "below_conduction_band_in_HSE06_eV": 3.69}, {"transition": "(-1/-2)", "above_valence_band_eV": {"HSE06": 1.05, "PBE0": 1.43, "r2SCAN": 0.42, "r2SCAN_in_the_large_cell": 0.43}, "below_conduction_band_in_HSE06_eV": 4.16}]}}, "states": [{"method": "HSE06", "charge": 1, "stable_for_fermi_levels_eV": [0.0, 0.85], "net_spin_μB": 1, "structure": "One O lies between the sites, with 1 O at 1.30 Å, 1 Ca at 2.43 Å, 2 Zr at 2.46 to 2.83 Å and 1 Sr at 2.47 Å. One O lies between the sites, with 1 O at 1.44 Å, 2 Zr at 2.14 to 2.77 Å and 1 Ca at 2.39 Å. One Ca lies on a 7-fold site of Zr, with 7 O at 2.14 to 2.43 Å. One Sr lies on a 7-fold site of Zr, with 7 O at 2.27 to 3.13 Å. A 3-fold site of O is empty, 2.77 Å from the O, 1.12 Å from the O and 2.16 Å from the Ca. A 3-fold site of O is empty, 1.22 Å from the O, 3.40 Å from the O and 2.38 Å from the Ca. The two empty sites are 2.58 Å apart. Its largest moments, in μB, are 0.49 on O and 0.42 on O.", "energy_eV": {"HSE06": 3019.675}, "of_which_Kumagai_Oba_correction_eV": 0.011, "nearest_atoms": ["O 0.18 -1.55 -0.33", "O -0.64 0.92 1.59", "Ca 1.48 0.11 0.87", "Sr -1.11 0.22 -1.47", "O 0.07 -1.71 0.96", "O -0.68 1.61 2.85", "Zr -1.78 2.69 1.22", "O 2.12 1.57 2.30", "O 2.48 1.59 -0.50", "Zr 1.89 -2.37 -1.91", "O 2.38 -1.18 2.50", "O 0.08 2.03 -2.14", "O -2.02 -1.26 -2.95", "O 2.88 -1.25 -0.36", "O 0.82 -1.31 -3.39", "O -2.75 1.58 -0.29", "O -2.39 1.49 -3.14", "O -2.48 -1.35 -0.14", "O 0.08 -3.40 -2.18", "O -3.20 1.41 2.30", "Zr -2.12 0.25 3.83", "O 0.09 3.60 1.46", "Zr -1.86 -2.84 1.16", "O -0.48 -4.21 0.47"]}, {"method": "HSE06", "charge": 0, "stable_for_fermi_levels_eV": [0.85, 1.4], "net_spin_μB": 0, "structure": "One O lies between the sites, with 1 O at 1.45 Å, 2 Zr at 2.29 to 2.75 Å, 1 Ca at 2.32 Å and 1 Sr at 2.47 Å. One O lies between the sites, with 1 O at 1.44 Å, 2 Zr at 2.15 to 2.54 Å and 1 Ca at 2.46 Å. One Ca lies on a 7-fold site of Zr, with 7 O at 2.17 to 2.46 Å. One Sr lies on a 7-fold site of Zr, with 7 O at 2.29 to 3.05 Å. A 3-fold site of O is empty, 2.81 Å from the O, 1.32 Å from the O and 2.13 Å from the Ca. A 3-fold site of O is empty, 1.23 Å from the O, 3.58 Å from the O and 2.35 Å from the Ca. The two empty sites are 2.58 Å apart.", "energy_eV": {"HSE06": 3020.525}, "of_which_Kumagai_Oba_correction_eV": 0, "nearest_atoms": ["O 0.27 -1.55 -0.34", "O -0.71 0.94 1.74", "Ca 1.41 0.09 0.84", "Sr -1.06 0.18 -1.49", "O -0.75 1.76 2.92", "O 0.06 -1.67 1.09", "Zr -1.79 2.72 1.19", "Zr 1.80 -2.33 -1.86", "O 2.10 1.58 2.26", "O 2.43 -1.16 2.46", "O 0.07 2.04 -2.18", "O -2.03 -1.25 -3.00", "O 2.46 1.59 -0.54", "O 0.79 -1.29 -3.42", "O 2.93 -1.23 -0.37", "O -2.51 -1.31 -0.20", "O -2.72 1.58 -0.33", "O -2.39 1.50 -3.19", "Zr -2.11 0.28 3.75", "O -3.24 1.45 2.24", "O 0.06 -3.43 -2.26", "Zr -1.74 -2.77 1.08", "O 0.10 3.60 1.40", "O -0.34 -0.75 4.01", "O -0.47 -4.24 0.42"], "next_state_found": {"method": "HSE06", "higher_by_eV": {"HSE06": 0.08}, "net_spin_μB": 0, "structure": "One O lies between the sites, with 1 O at 1.44 Å, 2 Zr at 2.17 to 2.33 Å and 1 Sr at 2.48 Å. One Ca lies on a 7-fold site of Zr, with 6 O at 2.17 to 2.45 Å. One Sr lies on a 7-fold site of Zr, with 6 O at 2.29 to 2.49 Å. One O lies between the sites, with 1 O at 1.44 Å, 2 Zr at 2.15 to 2.49 Å and 1 Ca at 2.45 Å. A 3-fold site of O is empty, 3.82 Å from the O, 2.09 Å from the Ca and 2.18 Å from the Sr. A 3-fold site of O is empty, 1.57 Å from the O, 2.36 Å from the Ca and 1.87 Å from the Sr. The two empty sites are 2.58 Å apart."}}, {"method": "HSE06", "charge": -1, "stable_for_fermi_levels_eV": null, "net_spin_μB": 1, "structure": "One O lies between the sites, with 1 O at 1.30 Å, 1 Zr at 2.30 Å, 1 Ca at 2.44 Å and 1 Sr at 2.57 Å. One Ca lies on a 7-fold site of Zr, with 7 O at 2.16 to 2.50 Å. One Sr lies on a 7-fold site of Zr, with 7 O at 2.30 to 2.57 Å. A 3-fold site of O is empty, 1.80 Å from the O, 2.24 Å from the Ca and 1.97 Å from the Sr. Its largest moments, in μB, are 0.52 on O and 0.41 on O.", "energy_eV": {"HSE06": 3022.247}, "of_which_Kumagai_Oba_correction_eV": 0.115}, {"method": "HSE06", "charge": -2, "stable_for_fermi_levels_eV": [1.4, 2.07], "net_spin_μB": 0, "structure": "One O lies between the sites, with 1 O at 1.44 Å, 1 Zr at 2.18 Å, 1 Ca at 2.29 Å and 1 Sr at 2.48 Å. One Ca lies on a 7-fold site of Zr, with 7 O at 2.22 to 2.40 Å. One Sr lies on a 7-fold site of Zr, with 7 O at 2.30 to 2.49 Å. A 3-fold site of O is empty, 1.72 Å from the O, 2.21 Å from the Ca and 1.90 Å from the Sr.", "energy_eV": {"HSE06": 3023.329}, "of_which_Kumagai_Oba_correction_eV": 0.42, "nearest_atoms": ["O 0.33 0.31 -1.00", "Ca 1.26 -1.54 -0.04", "Sr -1.61 1.08 0.35", "O 0.38 -0.71 -2.02", "Zr 1.66 0.87 -2.64", "O 1.98 -2.99 1.49", "O -0.76 -2.43 -0.33", "O 2.42 -3.04 -1.29", "O -0.49 2.96 -0.37", "O -2.56 -0.42 -1.17", "O 2.22 -0.25 1.67", "O -0.83 1.90 2.46", "Zr 0.87 0.90 2.79", "O 2.93 -0.19 -1.12", "O -2.96 -0.47 1.67", "O -3.37 2.41 1.49", "O -2.91 2.35 -1.35", "O -0.05 1.98 -3.03", "O -0.39 -0.72 3.20", "O 2.32 2.36 -1.24", "O 1.83 2.36 1.40"], "next_state_found": {"method": "HSE06", "higher_by_eV": {"HSE06": 0.16}, "net_spin_μB": 0, "structure": "One Ca lies on a 7-fold site of Zr, with 7 O at 2.22 to 2.45 Å. One O lies between the sites, with 1 O at 1.45 Å, 1 Zr at 2.20 Å, 1 Sr at 2.40 Å and 1 Ca at 2.45 Å. One Sr lies on a 7-fold site of Zr, with 7 O at 2.28 to 2.49 Å. A 3-fold site of O is empty, 2.04 Å from the Ca, 1.72 Å from the O and 2.12 Å from the Sr."}}, {"method": "HSE06", "charge": -3, "stable_for_fermi_levels_eV": null, "net_spin_μB": 1, "structure": "One Ca lies on a 7-fold site of Zr, with 7 O at 2.19 to 2.54 Å. One Sr lies on a 7-fold site of Zr, with 7 O at 2.30 to 2.51 Å. Those two atoms are 3.89 Å apart. Of the host's other atoms, these have drawn together: Zr–O from 3.61 to 2.87 Å. Its largest moments, in μB, are 0.65 on O and 0.32 on O.", "energy_eV": {"HSE06": 3025.773}, "of_which_Kumagai_Oba_correction_eV": 0.902}, {"method": "HSE06", "charge": -4, "stable_for_fermi_levels_eV": [2.07, 5.21], "net_spin_μB": 0, "structure": "One Ca lies on a 7-fold site of Zr, with 7 O at 2.20 to 2.41 Å. One Sr lies on a 7-fold site of Zr, with 7 O at 2.30 to 2.47 Å. Those two atoms are 3.41 Å apart.", "energy_eV": {"HSE06": 3027.478}, "of_which_Kumagai_Oba_correction_eV": 1.55, "nearest_atoms": ["Ca -1.11 1.28 -0.20", "Sr 1.11 -1.28 0.20", "O -2.98 2.37 -0.54", "O -2.30 -0.44 0.58", "O 0.44 0.19 -1.49", "O 3.12 -0.24 0.60", "O -0.33 2.87 1.31", "O 2.38 -3.08 -0.56", "O -0.04 0.25 1.66", "O -2.00 0.45 -2.24", "O 0.12 2.92 -1.46", "O 1.99 -2.11 2.32", "O -0.56 -2.65 1.35", "O -0.10 -2.56 -1.55"], "next_state_found": {"method": "HSE06", "higher_by_eV": {"HSE06": 0.05}, "net_spin_μB": 0, "structure": "One Ca lies on a 7-fold site of Zr, with 7 O at 2.22 to 2.46 Å. One Sr lies on a 7-fold site of Zr, with 7 O at 2.28 to 2.46 Å. Those two atoms are 3.98 Å apart."}}], "search": {"charges_tried": [-6, -5, -4, -3, -2, -1, 0, 1], "r2SCAN_relaxations_in_the_small_cell": 426, "r2SCAN_relaxations_in_the_main_cell": 50, "HSE06_relaxations": 54}, "host_crystal": {"lattice": "relaxed in r²SCAN", "primitive_cell_Å": ["5.1540 0.0000 -0.0098", "0.0000 5.2256 0.0000", "-0.8618 0.0000 5.2606"], "atoms_Å": ["Zr 0.9036 0.2201 1.5249", "Zr 3.3885 5.0055 3.7259", "Zr 3.8195 2.8328 1.0956", "Zr 0.4727 2.3927 4.1552", "O -0.1904 3.8812 2.7459", "O 4.4826 1.3444 2.5049", "O 4.0516 1.2684 5.1352", "O 0.2405 3.9572 0.1156", "O 1.6574 0.8734 3.4432", "O 2.6348 4.3522 1.8076", "O 2.2039 3.4861 4.4379", "O 2.0883 1.7394 0.8129"], "static_permittivity_in_r2SCAN_xx_yy_zz": [22.5, 21.0, 16.8], "supercells": {"small": {"atoms": 72, "nearest_image_Å": 9.6}, "main": {"atoms": 144, "nearest_image_Å": 12.5, "matrix": [[-1, -2, -1], [1, -2, 1], [-2, 1, 1]], "k_point": [0.23, -0.23, 0.208]}, "large": {"atoms": 288, "nearest_image_Å": 16}}}, "notes_on_the_results": {"notes_with_values_in_HSE06_unless_they_name_another_method": ["Ca_Zr–Sr_Zr(+1) has more of the host's atoms off their sites than at -4, so its further carriers may be held by the rearranged host as much as by the defect.", "Ca_Zr–Sr_Zr(+1) wasn't searched in full, and its shape wasn't carried to further charges.", "Ca_Zr–Sr_Zr(0) has more of the host's atoms off their sites than at -4, so its further carriers may be held by the rearranged host as much as by the defect.", "Ca_Zr–Sr_Zr(-2) has more of the host's atoms off their sites than at -4, so its further carriers may be held by the rearranged host as much as by the defect.", "The search of Ca_Zr–Sr_Zr(+1) was cut short, or few of its relaxations ended as this defect, so a lower state may be missing.", "Ca_Zr(0) has more of the host's atoms off their sites than at -2, so its further carriers may be held by the rearranged host as much as by the defect.", "Ca_Zr(+1) has a state in which atoms of the host have joined or left their sites to take the further holes, which isn't counted. It would lie under the less positive charges for a Fermi level below 0.85 eV.", "Ca_Zr(+2) has a state in which atoms of the host have joined or left their sites to take the further holes, which isn't counted. It would lie under the less positive charges for a Fermi level below 0.83 eV.", "Sr_Zr(+2) has more bonds between the host's anions than at -2, so its further holes may be held by the rearranged host as much as by the defect.", "Sr_Zr(0) has more of the host's atoms off their sites than at -2, so its further carriers may be held by the rearranged host as much as by the defect.", "Sr_Zr(+1) has a state in which atoms of the host have joined or left their sites to take the further holes, which isn't counted. It would lie under the less positive charges for a Fermi level below 0.81 eV.", "Sr_Zr(+2) has a state in which atoms of the host have joined or left their sites to take the further holes, which isn't counted. It would lie under the less positive charges for a Fermi level below 0.77 eV. The state that is given lies 0.84 eV above it.", "In HSE06 the host traps a hole by itself, 0.17 eV from the band's edge, so a further one that a defect holds no more than 0.05 eV deeper isn't counted."]}, "run_times": ["search of many r²SCAN relaxations, four at a time, in the small cell, 12 runs (72 atoms): 408 to 1,576 s each on 16 vCPUs (AMD EPYC).", "r²SCAN relaxation, in the main cell, 52 runs: 39 to 455 s each on 8 vCPUs (AMD EPYC, Intel Xeon).", "HSE06 band edges, in the primitive cell (12 atoms): 15 s on 32 vCPUs (AMD EPYC).", "r²SCAN band edges, in the primitive cell, 2 runs (12 atoms): 4 to 33 s each on 32 vCPUs (AMD EPYC).", "HSE06 relaxation, in the main cell, 55 runs: 6 to 47 s each on one H100.", "r²SCAN relaxation, in the large cell, 4 runs: 4 to 7 s each on one H100.", "PBE0 relaxation, in the main cell, 4 runs: 5 to 7 s each on one H100.", "PBE0 band edges, in the primitive cell (12 atoms): 13 s on 32 vCPUs (AMD EPYC)."]}